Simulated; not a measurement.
{"formula": "HfSn", "space_group": "P2_13", "property": "shifts of the vibrations at Γ with pressure", "method": {"name": "harmonic modes at Γ, from force constants by perturbation theory in r²SCAN, in cells with 2% less and more volume, with the shape and atoms relaxed", "program": "The DFT code, with our own scripts for the modes and their slopes", "known_error": "In our only test on a metal, Sb, the slope was nearly twice the measured one, while in 14 insulators without moments, half of 62 measured slopes, all under 10 cm⁻¹ per GPa, were met within 0.4."}, "notes": ["A Grüneisen parameter is −d ln ν/d ln V, and a slope is that times the frequency over the bulk modulus, both at zero pressure and 0 K.", "In our tests, two codes' Grüneisen parameters differed by up to 0.15 for lines above 170 cm⁻¹, and mostly by up to 0.4 for those from 90 to 150, and none under 90 was compared. For a line near 90 cm⁻¹ that pressure softens fast, they were −5.9 and −4.4.", "In our tests on 20 non-magnetic metals in r²SCAN, 1.5 times the k-points along each axis changed the highest line's Grüneisen parameter by 3% or less in 18, and by 10 and 14% in the other two.", "The k-points can move a metal's low modes far: in our tests a denser mesh raised one by half in one metal, and made a large imaginary one real in another.", "Wavevectors q are in the reciprocal axes of the conventional cell.", "The values leave out spin–orbit coupling."], "caution": "Some of these results are doubtful; see the notes after them.", "structure": {"cell": {"a": 5.643}, "sites": [["Hf", "4a", 0.107, 0.107, 0.107], ["Sn", "4a", 0.4066, 0.4066, 0.4066]], "relaxed_in": "r²SCAN", "starting_structure": "a measured one from the Crystallography Open Database"}, "values": {"highest_mode_slope_cm-1_per_GPa": 2.8, "highest_mode_gruneisen_parameter": 1.61, "least_gruneisen_parameter_of_modes_from_50_cm-1": 0.7, "modes": [{"frequency_cm-1": 64, "symmetry": "E", "allowed_in": "Raman", "gruneisen_parameter": 1.3, "slope_cm-1_per_GPa": 0.8, "kinetic_energy_and_motion": "Sn 52%, Hf 48%"}, {"frequency_cm-1": 65, "symmetry": "T", "allowed_in": "Raman and infrared", "gruneisen_parameter": 0.7, "slope_cm-1_per_GPa": 0.4, "kinetic_energy_and_motion": "Sn 61%, Hf 39%"}, {"frequency_cm-1": 69, "symmetry": "T", "allowed_in": "Raman and infrared", "gruneisen_parameter": 1.6, "slope_cm-1_per_GPa": 1.0, "kinetic_energy_and_motion": "Hf 63%, Sn 37%"}, {"frequency_cm-1": 122, "symmetry": "A", "allowed_in": "Raman", "gruneisen_parameter": 1.5, "slope_cm-1_per_GPa": 1.7, "kinetic_energy_and_motion": "Hf 89%"}, {"frequency_cm-1": 131, "symmetry": "T", "allowed_in": "Raman and infrared", "gruneisen_parameter": 2.2, "slope_cm-1_per_GPa": 2.7, "kinetic_energy_and_motion": "Sn 53%, Hf 47%"}, {"frequency_cm-1": 133, "symmetry": "E", "allowed_in": "Raman", "gruneisen_parameter": 2.0, "slope_cm-1_per_GPa": 2.4, "kinetic_energy_and_motion": "Hf 52%, Sn 48%"}, {"frequency_cm-1": 148, "symmetry": "T", "allowed_in": "Raman and infrared", "gruneisen_parameter": 2.1, "slope_cm-1_per_GPa": 2.9, "kinetic_energy_and_motion": "Hf 61%, Sn 39%"}, {"frequency_cm-1": 157, "symmetry": "A", "allowed_in": "Raman", "gruneisen_parameter": 1.5, "slope_cm-1_per_GPa": 2.2, "kinetic_energy_and_motion": "Sn 89%"}, {"frequency_cm-1": 191, "symmetry": "T", "allowed_in": "Raman and infrared", "gruneisen_parameter": 1.61, "slope_cm-1_per_GPa": 2.8, "kinetic_energy_and_motion": "Sn 70%, Hf 30%"}], "bulk_modulus_GPa": 109}, "ground_state": {"method": "r²SCAN", "program": "dft", "energy_above_hull_meV_per_atom": 98, "magnetic_order": "none"}, "notes_on_the_results": {"notes": ["If it's really a metal, free electrons largely hide the infrared lines.", "Its harmonic spectrum, by frozen waves, leaves it unsettled whether any mode is imaginary. The lowest came out at 6i cm⁻¹ at q = (1/5, 0, 0)."]}, "run_times": {"this_property": ["r²SCAN relaxation in a fixed cell, 3 runs (8 atoms, 500 k-points, 3 steps): 12 to 13 s each on 16 vCPUs (AMD EPYC), summing to 38 s.", "r²SCAN DFPT Γ-point phonons with their ground state, 3 runs (8 atoms, 500 k-points): 8.8 to 9.4 min each on 16 vCPUs (AMD EPYC), summing to 27 min.", "Together these used 7.5 vCPU-hours."]}}